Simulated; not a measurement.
{"formula": "Na5Nd4Ge4O16F", "space_group": "I-4", "property": "elastic stiffness", "method": {"name": "r²SCAN, from the stresses under strains of about 1% with the atoms relaxed, at 0 K", "program": "our DFT code", "known_error": "In our tests of r²SCAN on semiconductors and insulators without moments, the bulk modulus was typically 6% from the measured one (167 crystals), and the shear modulus 4%, mostly too high (57)."}, "notes": ["The constants are the independent ones, in Voigt's notation, with x along a and y in the plane of a and b.", "The first three moduli are a polycrystal's, as Hill's means of Reuss's and Voigt's bounds, and they give the sound speeds and the Debye temperature. The hydrostatic bulk modulus is a single crystal's, in the limit of zero pressure. The minimum conductivity is Cahill's estimate of what vibrations alone would carry in the same solid fully disordered, at high temperature, and isn't the crystal's.", "An elastically stable crystal can still have unstable vibrations.", "With 4f held in the core, any softening from those electrons' order or their response to a strain is left out. In our tests on 19 such crystals of trivalent lanthanides, eight of them elements, the bulk modulus was typically 4% from the measured one.", "The remaining notes are on the crystal's structure and ground state.", "Nd is calculated as trivalent, with its 4f electrons held in the core, so their moment and levels are left out. Its PAW file is pslibrary's, regenerated with an added f projector that was set by agreement with VASP.", "The gap in r²SCAN is usually too narrow, but the 4f levels that are left out, above all Pr's and Tb's, can really lie inside a wide gap, and make the real one narrower still."], "structure": {"cell": {"a": 12.043, "c": 5.692}, "sites": [["Na", "2a", 0, 0, 0], ["Na", "8g", 0.0873, 0.3953, 0.4749], ["Nd", "8g", 0.1156, 0.8182, 0.4741], ["Ge", "8g", 0.1026, 0.2479, 0.9894], ["O", "8g", 0.0345, 0.2167, 0.7249], ["O", "8g", 0.0463, 0.1731, 0.2234], ["O", "8g", 0.1071, 0.3912, 0.0412], ["O", "8g", 0.2044, 0.7603, 0.078], ["F", "2b", 0, 0, 0.5]], "relaxed_in": "r²SCAN", "starting_structure": "a calculated one from the Materials Project"}, "values": {"bulk_modulus_GPa": 92.2, "shear_modulus_GPa": 39.6, "young_modulus_GPa": 104, "poisson_ratio": 0.31, "elastically_stable": true, "elastic_constants_GPa": {"C11": 139, "C12": 73.7, "C13": 62.4, "C33": 155, "C44": 43.0, "C66": 35.6, "C16": -0.7}, "density_g_per_cm3": 5.06, "hydrostatic_bulk_modulus_GPa": 92.2, "bulk_modulus_bounds_GPa": [92.2, 92.2], "shear_modulus_bounds_GPa": [39.3, 39.9], "universal_anisotropy_index": 0.09, "bulk_over_shear_modulus": 2.33, "young_moduli_along_x_y_z_GPa": [93.0, 93.0, 118], "linear_compressibilities_along_x_y_z_per_TPa": [3.68, 3.68, 3.49], "longitudinal_sound_speed_km_per_s": 5.35, "transverse_sound_speed_km_per_s": 2.8, "mean_sound_speed_km_per_s": 3.13, "debye_temperature_K": 389, "minimum_lattice_thermal_conductivity_W_per_m_K": 1.1}, "ground_state": {"method": "r²SCAN", "program": "our DFT code", "energy_above_hull_meV_per_atom": 4, "magnetic_order_without_4f_moments": "none"}, "run_times": {"this_property": ["Our DFT code, r²SCAN relaxation in a fixed cell for the elastic constants, 5 runs (30 atoms, 45 k-points): from 20 s (3 steps) to 68 s (6 steps) on 16 vCPUs (AMD EPYC), summing to 3.8 min."]}}